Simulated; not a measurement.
{"formula": "KInS2", "space_group": "C2/c", "property": "band gap under pressure", "method": {"name": "r²SCAN+rVV10, from cells of slightly less and more volume with the shape and atoms relaxed, at 0 K", "program": "dft", "known_error": "In our tests of r²SCAN on nine mostly stiff crystals without moments, the gap's dE/d ln V was on average 1.0 eV from the measured one and its dE/dP 7 meV per GPa, though a soft crystal's error per GPa can be many times that."}, "notes": ["The remaining notes are on the crystal's structure and ground state.", "The gap in r²SCAN+rVV10 is typically 20 to 30% too narrow, by our tests."], "caution": "Some of these results are doubtful; see the notes after them.", "values": {"gap_slope_with_pressure_meV_per_GPa": null, "gap_slope_with_log_volume_eV": null, "least_direct_gap_slope_with_log_volume_eV": null, "hydrostatic_bulk_modulus_GPa": 28.2}, "structure": {"cell": {"a": 10.991, "b": 10.99, "c": 14.999, "beta": 101.72}, "sites": [["K", "8f", 0.0412, 0.1966, 0.3819], ["K", "8f", 0.2089, 0.4506, 0.1195], ["In", "8f", 0.0992, 0.1827, 0.6549], ["In", "8f", 0.1497, 0.4309, 0.8479], ["S", "4e", 0, 0.4336, 0.25], ["S", "4e", 0, 0.9536, 0.25], ["S", "8f", 0.0443, 0.3146, 0.9494], ["S", "8f", 0.2008, 0.0627, 0.5522], ["S", "8f", 0.2387, 0.1959, 0.2447]], "relaxed_in": "r²SCAN+rVV10", "starting_structure": "a measured one from the Crystallography Open Database"}, "ground_state": {"method": "r²SCAN+rVV10", "program": "dft", "energy_above_hull_meV_per_atom": 0, "band_gap_eV": 2.66, "magnetic_order": "none"}, "notes_on_the_results": {"notes": ["With 2% less and more volume (steps of 0.02 in ln V), and the shape and atoms relaxed, the pressure changes by +0.56 and −0.57 GPa, which is a bulk modulus of 28.2 GPa. Each 1% of volume changes a by 0.31%, b by 0.30% and c by 0.25%, and the angles too.", "The r²SCAN+rVV10 gap changes by +28 meV when squeezed and by −40 meV when stretched. Those make no single slope. The squeezed side alone gives a dE/d ln V of −1.40 eV and the stretched side −2.01, and neither counts as a result.", "The least direct gap changes by +28 meV when squeezed and by −38 meV when stretched. Those make no single slope. The squeezed side alone gives a dE/d ln V of −1.40 eV and the stretched side −1.91, and neither counts as a result."]}, "run_times": {"this_property": ["r²SCAN+rVV10 relaxation in a fixed cell, 9 runs (32 atoms, 48 k-points): from 23 s (3 steps) to 50 s (5 steps) on 16 vCPUs, summing to 6.1 min.", "r²SCAN+rVV10 single point with band energies, 3 runs (32 atoms): from 19 s to 23 s (both of those: 16 k-points, bands at 31 k-points) on 16 vCPUs, summing to 64 s.", "Together these used 1.9 vCPU-hours."]}}